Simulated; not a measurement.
{"formula": "Ti3AlC2", "space_group": "P6_3/mmc", "property": "barrier to an atom's migration", "of": {"atom": "Al", "mechanism": "vacancy", "path": "the easiest"}, "method": {"name": "r²SCAN in a supercell, on paths from nudged elastic bands in the learned potential PET-MAD", "program": "The DFT code, with UPET 0.3.1 and ASE 3.30 for the paths", "known_error": "For vacancies in eight pure metals in our tests, plain r²SCAN missed measured barriers by 0.12 eV on average."}, "notes": ["The barrier is the least energy, above the lowest form of one isolated vacancy, at which the hops that were found join into an endless path. The energy to make the vacancy, its binding to other defects, and zero-point motion are left out.", "The supercell has 108 atoms and repeats every 9.2 Å, with the crystal's lattice held. The vacancy is neutral, since the crystal is a metal.", "The potential's own values and the size corrections come from structures that the learned potential PET-MAD relaxed and DFT didn't. The potential was trained on r²SCAN.", "Only hops between Al's own sites were tried, though in an alloy a path through another element's may be lower.", "Each energy has its own size correction, for the strain between the defect and its periodic copies, which the potential finds in a cell of 324 atoms.", "The search follows a limited number of forms and hops, and can miss a lower path.", "Fixed settings of the search for hops, unless a run says otherwise: BFGS relaxes the defect's forms to 0.015 eV/Å or for 150 steps, whichever comes first. A band starts with 5 to 9 images between its ends, and has springs of 1 eV/Å² and the improved tangent. FIRE moves it to 0.3 eV/Å or for 25 steps, and then, with its top image climbing and looser limits for the others, to 0.04 eV/Å or for 80 steps. A band that passes a resting place is split there. A top image that hasn't settled is then moved on its own, by BFGS. A hop is given up if its ends relax to other places, if over 0.12 eV/Å is left on its top image, or if an atom jumps over 2.2 Å between images. In a larger cell BFGS relaxes each form and saddle to 0.01 eV/Å or for 110 steps, with a saddle kept from moving along its band. Any band still running 120 minutes into the search is stopped, and so is any relaxation at 180 minutes.", "Fixed settings of DFT's correction of a hop: it takes up to 10 quasi-Newton steps, which start from the potential's force constants and move no atom over 0.2 Å. They end once the next is predicted to change the energy by under 0.02 eV, or 0.06 after the last that is allowed, and that change is added. A saddle whose first forces reach 0.15 eV/Å (rms) is also tested by a step off it, if any step is left."], "structure": {"cell": {"a": 3.069, "c": 18.631}, "sites": [["Ti", "2a", 0, 0, 0], ["Ti", "4f", "1/3", "2/3", 0.1271], ["Al", "2b", 0, 0, 0.25], ["C", "4f", "1/3", "2/3", 0.5694]], "relaxed_in": "r²SCAN", "starting_structure": "a calculated one from the Materials Project"}, "values": {"barrier_eV": 0.93, "path_crosses_the_crystal": "in the ab plane", "hops_calculated_in_DFT": [{"between": "two Al sites", "length_Å": 3.07, "direction": "along a", "saddle_above_the_lowest_form_eV": 0.93}], "neighbours_of_the_moving_atom": {"at_the_limiting_saddle": "6 Ti at 2.69 to 3.07 Å, 2 C at 3.43 Å and 2 Al at 2.59 to 3.01 Å", "nearest_other_atom_there": "Al at 3.88 Å", "nearest_Ti_there_had_they_not_moved": "2.61 to 3.10 Å", "nearest_Ti_when_it_is_on_its_lattice_site": "6 at 2.90 Å"}, "size_correction_in_the_barrier_eV": -0.04, "by_the_learned_potential_alone": {"barrier_eV": 0.84, "energies_along_the_limiting_hop_without_size_correction_eV": [0.0, 0.25, 0.65, 0.88, 0.66, 0.25, 0.0], "limiting_hop_bows_by_Å": 0.4}}, "ground_state": {"method": "r²SCAN", "program": "dft", "energy_above_hull_meV_per_atom": 0, "magnetic_order": "none"}, "notes_on_the_results": {"notes": ["On the potential's vacancy and saddle, r²SCAN found forces of 0.08 eV/Å (rms). Relaxing them in r²SCAN moved atoms by up to 0.05 Å. That took 1 step for the vacancy and 1 step for the saddle.", "No barrier is given for all three directions, since Al's sites don't join up in all three directions by hops of up to 6.3 Å, the longest that the search follows.", "In the supercell the potential has 0.88 eV for the saddle that limits its own easiest path, and on the same structures, with no atom moved, a second potential, PET-OMat, has 0.80 eV."]}, "run_times": {"this_property": ["The learned potential PET-MAD, relaxations and nudged elastic bands for a vacancy's hops (107 atoms, at least 1 path, minima and saddles relaxed again with 323 atoms): 45 s on 16 vCPUs (Intel Xeon).", "The learned potential PET-MAD, finite-difference Hessian to precondition DFT's steps, 2 runs (107 atoms): 92 to 95 s each on 4 vCPUs (AMD EPYC).", "r²SCAN single point, 4 runs (107 atoms, 75 k-points): 2.4 to 4.3 min each on 16 vCPUs, summing to 14 min.", "Together these used 4.0 vCPU-hours."]}}